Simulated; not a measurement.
{"step": "RuCl(CO)3* → Ru(CO)3* + Cl*", "face": "Ru(0001)", "about": "Part of a network of reactions for the thermal atomic layer deposition of Ru on itself. The slab was cut from the crystal at rev-vdW-DF2's lattice (a = 2.711, c = 4.276 Å), and is 6.4 Å thick, with its lowest 50% of atoms held. In rev-vdW-DF2's tests of this slab with Cl, CO and an adatom, a finer k-mesh than the energies' moved an energy of adsorption by up to 0.01 eV (0.5%), a wider cell (where the site was the same) by 0.01 eV (0.6%), and more held layers by 0.07 eV (3.3%), where the percentages are of those energies' mean size.", "method": "Plane-wave PAW DFT in our DFT code. rev-vdW-DF2 made the structures and vibrations, from starts that learned potentials proposed, and r²SCAN+rVV10, optB88-vdW and RPBE are single points on those structures. optB88-vdW is close kin to rev-vdW-DF2, so their agreement shows little, and RPBE has no dispersion, so it binds large fragments too weakly. A star marks what is adsorbed. Each fragment is alone in its cell on a clean face, where a film that grows is crowded and rough. Energies are electronic, with no zero-point energy unless they say so. The slab is Ru64, with its lowest 32 atoms held, in a cell of 1.02 nm² by 25 Å, with a dipole correction. Its k-mesh is 2×2 shifted for structures and 3×3 shifted for energies, which are extrapolated from a Gaussian smearing of 0.2 eV. Each energy had a search for lower electronic states. rev-vdW-DF2's also tested for a magnet, and the other methods have spin only where it found one. Wavenumbers are with the slab held still, so by the reduced mass the stretch of a bond to one of its atoms is too low, by up to about half where that atom is much the lighter. Reactants and products are each at their lowest found, and apart, from runs that aren't among those timed here. Atoms count as bonded within 1.22 times the sum of their covalent radii plus 0.1 Å, and hollows of different stacking aren't told apart.", "search": "The learned potential PET-MAD began 18 scans and 40 guesses with the bonds half made, and refined the lowest, which it also tried at 24 other places. Another learned potential climbed from 32 copies of the lowest tops. DFT tried 3 of the lowest paths, and a lower one may exist. Moves between sites and conformers are taken to be faster than the step. One calculator jumped between all these structures, which is the likely cause of any warning on its trajectory's energy.", "known_errors": ["Against 15 barriers of small molecules on Ru, Rh, Ir and NiAl, derived from measurements (three are those of functionals that match molecular beams, one of them RPBE), the mean absolute error was 0.41 eV (46% of the mean size) in rev-vdW-DF2, 0.50 (55%) in r²SCAN+rVV10, 0.35 (39%) in optB88-vdW and 0.16 (18%) in RPBE. On average rev-vdW-DF2 put the 7 from the gas 0.56 eV (77%) too low, the 5 splittings on the surface 0.29 eV (31%) too low and the 3 recombinations 0.28 eV (22%) too high. In rev-vdW-DF2, 29 differences between them of over 0.2 eV (0.87 on average) were 58% off, and 86% had the right sign. So rev-vdW-DF2 missed our pass mark (0.2 eV and 25%, with differences under 50% off and 85% right in sign). RPBE met it. Trends between faces are barely tested. No measured case had a halogen, a precursor or a large ligand, or was on Mo or a silicide.", "In all 26 whole reactions that were checked against tabulated enthalpies (of metal halides, carbonyls and RuO₄), all four methods put the way from the gaseous precursor to the film too far uphill, by a mean 1.6 to 1.9 eV a molecule (47% to 57% of the mean size). Their spread doesn't show this error, and how it's shared among the steps is unknown.", "A random 162 steps were searched again on PET-MAD alone, about three times as hard and from another seed. In rev-vdW-DF2 its top was over 0.1 eV lower (about 14% of a typical barrier) in 24, and that much higher in 11. Only 10 of the lower ones were converged saddles that lead to the products, and those were at most 0.5 eV lower.", "As a test of the program alone, VASP made r²SCAN+rVV10 single points on the same structures for 1099 steps of smaller fragments without spin. Its barriers differed from our DFT code's by a mean 0.004 eV (0.6% of their mean size), and by at most 0.03."], "outcome": "The top is a saddle that was converged on DFT's forces, with a negative curvature along its mode. DFT relaxations from its two sides gave the structures before and after it. Those could stop at 0.05 eV/Å, so either may be a shelf and no true minimum.", "top_above_the_reactants_eV": {"rev-vdW-DF2": 0.02, "r²SCAN+rVV10": 0.01, "optB88-vdW": 0.02, "RPBE": 0.03, "range": "0.02 eV, of values near zero (0.01 eV without RPBE)"}, "reaction_energy_eV": {"rev-vdW-DF2": -0.16, "r²SCAN+rVV10": -0.17, "optB88-vdW": -0.1, "RPBE": -0.2, "range": "0.10 eV, 63% of their mean size (0.07 eV without RPBE)", "signs": "agree"}, "rates": {"about": "By transition-state theory, at kT/h over the highest in free energy of the top and the two sides, with no tunnelling, diffusion or count of equivalent paths. Where two fragments meet, a constant is per site, and is to be multiplied by both coverages. The adsorbate's atoms vibrate harmonically on a rigid slab, with imaginary modes and those under 50 cm⁻¹ raised to that, which understates the entropy of what is loosely bound.", "°C": [200, 300, 400], "forward": {"rev-vdW-DF2_zero_point_change_to_the_top_eV": -0.01, "rev-vdW-DF2_prefactor_over_the_top_at_300_°C_per_s": "2.1e+12", "log10_rate_constant_per_s": {"rev-vdW-DF2": [12.2, 12.2, 12.2], "r²SCAN+rVV10": [12.3, 12.3, 12.3], "optB88-vdW": [12.1, 12.2, 12.2], "RPBE": [12.0, 12.1, 12.1], "range": [0.3, 0.2, 0.2], "range_without_RPBE": [0.2, 0.1, 0.1]}}, "backward": {"rev-vdW-DF2_zero_point_change_to_the_top_eV": 0.0, "rev-vdW-DF2_prefactor_over_the_top_at_300_°C_per_s": "2.4e+12", "log10_rate_constant_per_s": {"rev-vdW-DF2": [10.4, 10.8, 11.0], "r²SCAN+rVV10": [10.5, 10.8, 11.0], "optB88-vdW": [11.1, 11.3, 11.5], "RPBE": [9.9, 10.3, 10.7], "range": [1.2, 1.0, 0.8], "range_without_RPBE": [0.7, 0.5, 0.5]}}}, "in_rev-vdW-DF2": {"apart": {"RuCl(CO)3*": "Ru to 3 Ru; C to 1 Ru (×2); C to 3 Ru; Cl to 1 Ru", "Ru(CO)3*": "Ru to 3 Ru; C to 3 Ru; C to 1 Ru (×2)", "Cl*": "Cl to 3 Ru"}, "along_the_path": {"before": {"eV_against_the_top_on_the_structures_mesh": -0.01, "parting_Ru1–Cl8_Å": 2.5, "bonded": "Ru to 3 Ru; C to 1 Ru (×2); C to 3 Ru; Cl to 1 Ru"}, "top": {"eV_against_the_top_on_the_structures_mesh": 0.0, "parting_Ru1–Cl8_Å": 2.61, "bonded": "Ru to 3 Ru; C to 1 Ru (×2); C to 3 Ru; Cl to 1 Ru"}, "after": {"eV_against_the_top_on_the_structures_mesh": -0.16, "parting_Ru1–Cl8_Å": 3.92, "bonded": "Ru to 3 Ru; C to 1 Ru (×2); C to 3 Ru; Cl to 3 Ru"}}, "at_the_top": {"bonds_to_the_slab_Å": {"Ru1–Ru(s)": [2.47, 2.67, 2.73], "C2–Ru(s)": [2.08], "C4–Ru(s)": [2.04], "C6–Ru(s)": [2.02, 2.08, 2.21], "Cl8–Ru(s)": [2.44]}, "own_bonds_Å": {"Ru1–C2": 1.98, "C2–O3": 1.18, "Ru1–C4": 2.04, "C4–O5": 1.18, "Ru1–O7": 2.17, "C6–O7": 1.25, "Ru1–Cl8": 2.61}, "bader_charge_e": -1.16, "bader_charges_e": {"Ru1": 0.65, "C2": 0.72, "O3": -1.08, "C4": 0.74, "O5": -1.08, "C6": 0.41, "O7": -1.06, "Cl8": -0.46}, "work_function_eV": {"clean": 5.3, "with_it": 5.78}, "d_band_centre_of_the_bonded_atoms_when_clean_eV": -1.46, "largest_move_of_a_slab_atom_Å": 0.17, "wavenumbers_cm-1": "22i 57 70 94 109 141 188 191 205 206 226 250 316 358 364 392 394 424 436 466 484 1407 1769 1798", "structure_Å": "Ru1 0.00 0.00 2.11; C2 -0.56 1.90 2.15; O3 -0.80 2.71 2.98; C4 -1.92 -0.68 2.20; O5 -2.62 -0.91 3.12; C6 0.94 -2.34 1.38; O7 0.75 -1.99 2.57; Cl8 2.50 0.71 2.26; Ru(s) -1.80 -0.68 0.17; Ru(s) 0.90 -0.69 -0.09; Ru(s) -0.43 1.69 0.09; Ru(s) -0.48 -3.10 0.06; Ru(s) 2.30 -3.05 0.08; Ru(s) 2.29 1.64 0.01"}}, "notes_on_the_results": {"doubts": ["RuCl(CO)3* has a ligand that touches its Ru only by another atom than the usual C, which is 2.65 Å away.", "Ru(CO)3* has a ligand that touches its Ru only by another atom than the usual C, which is 2.60 Å away."]}, "run_times": ["a search for a fragment's poses with the learned potential PET-MAD (72 atoms): 701 s on 16 vCPUs (AMD EPYC).", "a search for a step's saddles with the learned potential PET-MAD (72 atoms): 1,159 s on 16 vCPUs (AMD EPYC).", "rev-vdW-DF2 search for a saddle and its ends in our DFT code, with the learned potential PET-MAD choosing the steps (72 atoms): 1,091 s on 16 vCPUs (AMD EPYC).", "rev-vdW-DF2 relaxation of a slab in our DFT code (64 atoms): 29 s on 16 vCPUs (AMD EPYC).", "rev-vdW-DF2 single point on a slab in our DFT code, with a search for lower electronic states, 3 runs (64 to 72 atoms): 18 to 453 s each on 16 vCPUs (AMD EPYC).", "r²SCAN+rVV10 single point on a slab in our DFT code, with a search for lower electronic states, 2 runs (64 to 72 atoms): 115 to 196 s each on 16 vCPUs (AMD EPYC).", "optB88-vdW single point on a slab in our DFT code, with a search for lower electronic states, 2 runs (64 to 72 atoms): 35 to 79 s each on 16 vCPUs (AMD EPYC).", "RPBE single point on a slab in our DFT code, with a search for lower electronic states, 2 runs (64 to 72 atoms): 31 to 71 s each on 16 vCPUs (AMD EPYC).", "searches for saddles and their ends with a learned potential, and not DFT (72 atoms): 22 s on one shared H100.", "rev-vdW-DF2 force constants of an adsorbate by finite differences in our DFT code, 2 runs (72 atoms): 443 to 616 s each on 16 vCPUs (AMD EPYC)."]}